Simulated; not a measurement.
{"material": "amorphous Y₂Zr₂O₇ on monolayer WSe₂", "family": "amorphous insulators on monolayer channels", "design": {"channel": "WSe2", "host": "Zr", "guest": "Y", "share": 0.5, "nitrogen": 0}, "what": "one periodic stack of amorphous Y₂Zr₂O₇ and monolayer WSe₂, with two interfaces", "formula": "W12Y22Zr22H8O81Se24", "method": "A stack is periodic, with one perfect trigonal prismatic sheet of 12 formula units between the two faces of a film of the insulator. The film was melted and quenched alone by the learned potential PET-MAD, with every mass set to 25 u, and four hydrogens on each face, which extra anions balance (two H₂O in an oxide). Restraints kept it within 21 Å, the anions apart, and each hydrogen on an anion near its face. That potential, with D3's dispersion, laid the sheet on the film and set the stack's height. Then r²SCAN+rVV10 relaxed its atoms for up to about eight steps at Γ, and r²SCAN at one other k-point lined up the sheet and the film's middle by the potentials at their atoms. The insulator's edges are medians over 6 cells of the glass alone, which PET-MAD quenched and r²SCAN relaxed. They are from PBE0 with 1/ε∞ of exact exchange, in one snapshot of PET-MAD's zero-point and 300 K vibrations. The sheet is cut from the 2H crystal, as r²SCAN+rVV10 relaxes that. Its edges are the free sheet's in HSE06, each moved as spin–orbit coupling moves r²SCAN's. The code is our DFT code, but for the crystal, the spin–orbit shifts and the glass's ε∞, which are VASP's.", "check_against_measurements": {"summary": "This method failed its check, against 20 barriers for holes by photoemission on MoS₂ and WS₂ of one or more layers. A change of insulator was 1.31 eV off (root mean square), where 0.5 was allowed and predicting no change gives 1.28. The values were 1.0 eV off, and the worst, one each of TiO₂ and ZnO, 2.5 eV. Three changes of channel on silica were 0.95 eV off, against 0.57. Six conduction edges by internal photoemission were from 0.4 eV too low to 1.4 eV too high. These figures are from before hydrogen was tethered to the anions in the melt. The channel's gap, which the barrier for electrons subtracts, is unchecked, as are the density, the permittivity and the bonds.", "properties": {}}, "caveats": ["The barriers rest on the dipoles of the film's faces, which the potential and the assumed amount of hydrogen set, and the standard errors leave that out. The potential feels no long-range field, and nothing keeps a film unpolarised. So a stack's barriers are for the film's middle, between faces whose own can differ by 2 eV. An insulator that is grown on a sheet may meet it quite differently, and its screening of the sheet's gap isn't included.", "A stack has a gap if r²SCAN gives it over 0.3 eV at its one k-point. The others are averaged in, and the mean is unsound if they are the majority.", "By our own rule, a cell is partly crystallised if its cations' strongest Bragg peak is over half a perfect crystal's. Glassy ones have 0.15 to 0.4 of it, and some lie between.", "The hybrid's gaps of these glasses can miss those of real films by about 2 eV either way. Silica's is 9.9 eV against a measured 8.9 (Afanas'ev and Stesmans, 2000).", "The quick quench leaves defects in some films, such as molecules of water, or silicon with under four anions."], "this_stack": {"electron_barrier_ev": 1.954, "hole_barrier_ev": 2.012, "r2scan_gap_at_one_k_point_ev": 2.26}, "mean_of_all_stacks": {"electron_barrier_ev": 1.935, "hole_barrier_ev": 2.029, "percent_with_a_gap": 100.0}, "partly_crystallised": false, "strongest_bragg_peak_of_the_cations": 0.223, "closest_pair_across_without_hydrogen": {"atoms": "Se–O", "angstrom": 2.94}, "hydrogens_on_no_anion": 0, "oxygens_with_two_or_more_hydrogens": 0, "quench_ps": 14.1, "structure_from_learned_potential": {"lattice_angstrom": [[11.424, 0.0, 0.0], [-5.712, 9.894, 0.0], [0.0, 0.0, 25.972]], "sites_fractional": [["W", 0.1613, 0.6491, 0.0713], ["Se", 0.8276, 0.315, 0.0074], ["Se", 0.8281, 0.3183, 0.1336], ["W", 0.3277, 0.9819, 0.0713], ["Se", 0.9958, 0.6489, 0.0064], ["Se", 0.9941, 0.6489, 0.1351], ["W", 0.1626, 0.1482, 0.0714], ["Se", 0.8288, 0.8158, 0.0061], ["Se", 0.8268, 0.8131, 0.1341], ["W", 0.3292, 0.4813, 0.0712], ["Se", 0.9955, 0.1488, 0.0074], ["Se", 0.9942, 0.1485, 0.1344], ["W", 0.4938, 0.8142, 0.0708], ["Se", 0.1628, 0.4825, 0.0076], ["Se", 0.1619, 0.482, 0.1348], ["W", 0.4956, 0.3151, 0.0708], ["Se", 0.1618, 0.9821, 0.007], ["Se", 0.1601, 0.9803, 0.1352], ["W", 0.6625, 0.6478, 0.0697], ["Se", 0.3283, 0.3147, 0.007], ["Se", 0.3297, 0.3145, 0.135], ["W", 0.8276, 0.9804, 0.0709], ["Se", 0.4942, 0.6479, 0.0065], ["Se", 0.4977, 0.6485, 0.1339], ["W", 0.66, 0.1481, 0.071], ["Se", 0.3275, 0.8151, 0.0071], ["Se", 0.3281, 0.8154, 0.1351], ["W", 0.8278, 0.484, 0.0703], ["Se", 0.4943, 0.1477, 0.0069], ["Se", 0.4945, 0.1484, 0.1353], ["W", 0.9942, 0.8146, 0.0705], ["Se", 0.661, 0.4808, 0.0058], ["Se", 0.6615, 0.4827, 0.1349], ["W", 0.9955, 0.3163, 0.071], ["Se", 0.6611, 0.9814, 0.0071], ["Se", 0.6601, 0.9798, 0.1346], ["O", 0.8168, 0.1691, 0.2348], ["O", 0.9231, 0.3796, 0.375], ["O", 0.5487, 0.082, 0.3742], ["O", 0.1096, 0.2202, 0.6802], ["O", 0.4234, 0.7232, 0.4488], ["O", 0.2616, 0.0455, 0.2579], ["O", 0.6776, 0.9492, 0.3374], ["O", 0.2309, 0.5747, 0.5362], ["O", 0.2546, 0.0843, 0.771], ["O", 0.5159, 0.071, 0.534], ["O", 0.6484, 0.7839, 0.4022], ["O", 0.5516, 0.4142, 0.5902], ["Zr", 0.8832, 0.4127, 0.6267], ["Zr", 0.4281, 0.3536, 0.5151], ["O", 0.9039, 0.1636, 0.3225], ["O", 0.3566, 0.174, 0.5676], ["O", 0.4375, 0.4194, 0.2704], ["O", 0.6928, 0.6463, 0.6415], ["O", 0.6414, 0.9855, 0.4635], ["O", 0.3763, 0.1835, 0.3478], ["Zr", 0.2894, 0.218, 0.2847], ["Y", 0.6763, 0.6449, 0.4514], ["Zr", 0.5577, 0.4533, 0.6712], ["Zr", 0.8339, 0.9367, 0.3778], ["O", 0.274, 0.368, 0.5664], ["Zr", 0.9876, 0.3512, 0.8208], ["Zr", 0.7046, 0.819, 0.6009], ["Y", 0.2109, 0.1395, 0.404], ["Y", 0.5717, 0.2895, 0.396], ["O", 0.6551, 0.6962, 0.5353], ["Y", 0.753, 0.3861, 0.7484], ["O", 0.3453, 0.8317, 0.5935], ["O", 0.2624, 0.6174, 0.6689], ["Y", 0.5514, 0.193, 0.6067], ["O", 0.5134, 0.9863, 0.2721], ["Zr", 0.2329, 0.6916, 0.4362], ["O", 0.8834, 0.8164, 0.5689], ["Y", 0.3505, 0.973, 0.3226], ["O", 0.6605, 0.5364, 0.7371], ["O", 0.6084, 0.8515, 0.6865], ["Y", 0.697, 0.153, 0.3091], ["Y", 0.0884, 0.7152, 0.7171], ["O", 0.1733, 0.4748, 0.4288], ["Zr", 0.1303, 0.3696, 0.5056], ["O", 0.1363, 0.4766, 0.7788], ["O", 0.369, 0.4374, 0.659], ["O", 0.5653, 0.4908, 0.3813], ["O", 0.1516, 0.9139, 0.5574], ["Zr", 0.3807, 0.076, 0.7231], ["O", 0.7273, 0.3084, 0.4491], ["O", 0.3406, 0.8215, 0.3794], ["Y", 0.7603, 0.7696, 0.7179], ["O", 0.5716, 0.177, 0.7516], ["O", 0.0075, 0.3624, 0.8966], ["O", 0.7014, 0.3815, 0.662], ["O", 0.8228, 0.9695, 0.7609], ["O", 0.0936, 0.0992, 0.3133], ["O", 0.4059, 0.2032, 0.4618], ["Y", 0.3932, 0.5302, 0.3971], ["O", 0.1501, 0.9228, 0.3633], ["Y", 0.7589, 0.1803, 0.5052], ["O", 0.0625, 0.4037, 0.613], ["Y", 0.49, 0.8538, 0.5273], ["Y", 0.9273, 0.1483, 0.6131], ["Zr", 0.0119, 0.7947, 0.4157], ["Zr", 0.0356, 0.8977, 0.6235], ["O", 0.8574, 0.2284, 0.6754], ["O", 0.3066, 0.8458, 0.4914], ["O", 0.8937, 0.5513, 0.5743], ["Zr", 0.5424, 0.8953, 0.4003], ["O", 0.4384, 0.4996, 0.4745], ["Zr", 0.3219, 0.0275, 0.5117], ["O", 0.0652, 0.6464, 0.3833], ["O", 0.6686, 0.7185, 0.2612], ["Y", 0.0112, 0.0185, 0.5078], ["O", 0.7614, 0.2546, 0.5829], ["O", 0.695, 0.3606, 0.3196], ["O", 0.6433, 0.4657, 0.5014], ["Zr", 0.2959, 0.4946, 0.2716], ["Y", 0.1331, 0.7104, 0.5585], ["O", 0.3532, 0.6466, 0.2274], ["Y", 0.991, 0.5434, 0.3127], ["O", 0.2467, 0.3404, 0.356], ["O", 0.1108, 0.4456, 0.303], ["Y", 0.7006, 0.0768, 0.7218], ["O", 0.4192, 0.6376, 0.3242], ["Zr", 0.9812, 0.137, 0.2552], ["O", 0.7195, 0.9831, 0.5706], ["O", 0.8827, 0.8594, 0.4479], ["O", 0.8263, 0.2425, 0.7788], ["Y", 0.044, 0.8865, 0.2837], ["O", 0.0703, 0.7434, 0.6385], ["O", 0.4865, 0.7161, 0.5998], ["Zr", 0.307, 0.5437, 0.6038], ["Y", 0.5318, 0.8046, 0.2683], ["O", 0.9913, 0.1215, 0.4111], ["O", 0.0477, 0.1949, 0.8045], ["O", 0.8759, 0.6342, 0.2684], ["Y", 0.0699, 0.0568, 0.7385], ["O", 0.5232, 0.0389, 0.6643], ["O", 0.0836, 0.0915, 0.5898], ["O", 0.309, 0.8656, 0.7184], ["O", 0.9625, 0.3887, 0.4943], ["O", 0.8925, 0.8163, 0.3488], ["O", 0.9615, 0.1816, 0.5272], ["O", 0.8333, 0.6029, 0.4216], ["O", 0.9222, 0.9515, 0.2387], ["O", 0.1997, 0.2454, 0.4781], ["O", 0.1937, 0.038, 0.67], ["O", 0.1495, 0.973, 0.4607], ["O", 0.1601, 0.7584, 0.2806], ["Y", 0.104, 0.4072, 0.7014], ["O", 0.4304, 0.2405, 0.6718], ["Zr", 0.9076, 0.4761, 0.4393], ["O", 0.9713, 0.8224, 0.7252], ["Zr", 0.4202, 0.8271, 0.6614], ["O", 0.175, 0.2861, 0.2407], ["Zr", 0.0511, 0.305, 0.3686], ["Y", 0.6461, 0.5302, 0.3027], ["O", 0.9033, 0.4945, 0.8135], ["O", 0.8719, 0.9331, 0.6541], ["O", 0.0579, 0.6732, 0.4756], ["O", 0.9575, 0.4955, 0.7014], ["Zr", 0.7297, 0.5772, 0.5647], ["Zr", 0.2587, 0.2253, 0.6304], ["H", 0.8749, 0.6221, 0.2314], ["H", 0.759, 0.7868, 0.2501], ["H", 0.7722, 0.1493, 0.2019], ["H", 0.2007, 0.7522, 0.2488], ["H", 0.125, 0.2167, 0.8259], ["H", 0.9555, 0.3289, 0.9276], ["H", 0.8981, 0.5366, 0.8447], ["H", 0.8491, 0.0096, 0.7947]]}, "structure_after_r2scan": {"lattice_angstrom": [[11.424, 0.0, 0.0], [-5.712, 9.894, 0.0], [0.0, 0.0, 25.972]], "sites_fractional": [["W", 0.1654, 0.643, 0.0693], ["Se", 0.831, 0.3091, 0.0044], ["Se", 0.8318, 0.3129, 0.1322], ["W", 0.3312, 0.9761, 0.0691], ["Se", 0.9995, 0.6434, 0.0042], ["Se", 0.9973, 0.6432, 0.1328], ["W", 0.1656, 0.1428, 0.0692], ["Se", 0.8322, 0.8104, 0.0035], ["Se", 0.83, 0.8071, 0.1325], ["W", 0.332, 0.476, 0.0692], ["Se", 0.9984, 0.1431, 0.005], ["Se", 0.9976, 0.1428, 0.1327], ["W", 0.4964, 0.8074, 0.0687], ["Se", 0.1662, 0.4773, 0.005], ["Se", 0.1649, 0.4759, 0.1336], ["W", 0.4985, 0.3091, 0.0686], ["Se", 0.1656, 0.9772, 0.0045], ["Se", 0.1639, 0.9752, 0.1334], ["W", 0.6651, 0.6427, 0.0674], ["Se", 0.3313, 0.3092, 0.0046], ["Se", 0.3331, 0.3093, 0.1334], ["W", 0.831, 0.9747, 0.0688], ["Se", 0.4966, 0.6419, 0.0039], ["Se", 0.5007, 0.6422, 0.1326], ["W", 0.6642, 0.1426, 0.0689], ["Se", 0.3308, 0.8092, 0.0047], ["Se", 0.3314, 0.8098, 0.1336], ["W", 0.831, 0.4771, 0.0679], ["Se", 0.4979, 0.1419, 0.0045], ["Se", 0.4981, 0.1429, 0.1336], ["W", 0.9981, 0.8101, 0.0683], ["Se", 0.6641, 0.4751, 0.0035], ["Se", 0.665, 0.4772, 0.1326], ["W", 0.9987, 0.3108, 0.0688], ["Se", 0.6639, 0.9752, 0.0048], ["Se", 0.6628, 0.9729, 0.1328], ["O", 0.8122, 0.1608, 0.2338], ["O", 0.9235, 0.3812, 0.3766], ["O", 0.549, 0.0824, 0.3747], ["O", 0.1031, 0.2164, 0.6784], ["O", 0.4226, 0.7237, 0.4498], ["O", 0.2611, 0.0464, 0.2589], ["O", 0.6789, 0.9504, 0.3383], ["O", 0.2294, 0.5733, 0.54], ["O", 0.2578, 0.0946, 0.7708], ["O", 0.5169, 0.0713, 0.5341], ["O", 0.6437, 0.7793, 0.4019], ["O", 0.542, 0.4186, 0.5907], ["Zr", 0.8811, 0.4179, 0.6249], ["Zr", 0.4252, 0.3543, 0.5165], ["O", 0.9046, 0.1688, 0.3218], ["O", 0.3548, 0.1732, 0.5684], ["O", 0.4368, 0.4184, 0.2712], ["O", 0.6914, 0.647, 0.6438], ["O", 0.6439, 0.9841, 0.4642], ["O", 0.3754, 0.1832, 0.349], ["Zr", 0.2884, 0.2181, 0.2862], ["Y", 0.6751, 0.6459, 0.4529], ["Zr", 0.5506, 0.4541, 0.6706], ["Zr", 0.8322, 0.936, 0.38], ["O", 0.2654, 0.365, 0.5688], ["Zr", 0.9877, 0.3933, 0.8229], ["Zr", 0.6989, 0.8188, 0.6048], ["Y", 0.2104, 0.1401, 0.4052], ["Y", 0.5714, 0.2892, 0.3972], ["O", 0.649, 0.6998, 0.5375], ["Y", 0.7441, 0.391, 0.7463], ["O", 0.3484, 0.8398, 0.5938], ["O", 0.2549, 0.627, 0.6732], ["Y", 0.551, 0.1929, 0.6068], ["O", 0.5125, 0.9849, 0.273], ["Zr", 0.2325, 0.693, 0.4359], ["O", 0.8779, 0.8081, 0.5722], ["Y", 0.3502, 0.974, 0.3236], ["O", 0.6565, 0.5352, 0.7372], ["O", 0.6123, 0.8571, 0.6874], ["Y", 0.6965, 0.1533, 0.3094], ["Y", 0.1032, 0.7019, 0.7169], ["O", 0.1749, 0.4775, 0.4294], ["Zr", 0.1329, 0.3723, 0.5061], ["O", 0.1154, 0.5318, 0.7765], ["O", 0.3628, 0.4353, 0.6612], ["O", 0.5644, 0.4903, 0.3829], ["O", 0.1503, 0.9131, 0.5586], ["Zr", 0.3809, 0.0784, 0.7235], ["O", 0.7271, 0.3098, 0.4506], ["O", 0.3419, 0.8209, 0.379], ["Y", 0.7666, 0.7678, 0.7192], ["O", 0.5753, 0.1771, 0.7526], ["O", 0.0229, 0.3649, 0.8959], ["O", 0.6954, 0.3823, 0.6596], ["O", 0.834, 0.9744, 0.7638], ["O", 0.0918, 0.0994, 0.3138], ["O", 0.4059, 0.2028, 0.4629], ["Y", 0.3942, 0.5324, 0.3978], ["O", 0.149, 0.9238, 0.3645], ["Y", 0.7586, 0.1799, 0.5057], ["O", 0.0617, 0.4081, 0.6194], ["Y", 0.4885, 0.8485, 0.5277], ["Y", 0.9264, 0.1459, 0.6129], ["Zr", 0.0118, 0.795, 0.4172], ["Zr", 0.0338, 0.8908, 0.6259], ["O", 0.8523, 0.2233, 0.6749], ["O", 0.3069, 0.8454, 0.4921], ["O", 0.8911, 0.5541, 0.5731], ["Zr", 0.543, 0.896, 0.4011], ["O", 0.4351, 0.4996, 0.4756], ["Zr", 0.3225, 0.0274, 0.5126], ["O", 0.0647, 0.6485, 0.3838], ["O", 0.6692, 0.7192, 0.2606], ["Y", 0.0114, 0.0175, 0.5096], ["O", 0.7611, 0.2557, 0.583], ["O", 0.6941, 0.3607, 0.3204], ["O", 0.6416, 0.4687, 0.5031], ["Zr", 0.2959, 0.4935, 0.2717], ["Y", 0.1343, 0.7116, 0.5586], ["O", 0.3578, 0.6445, 0.2262], ["Y", 0.9893, 0.5427, 0.3139], ["O", 0.2465, 0.341, 0.3566], ["O", 0.1111, 0.4475, 0.3031], ["Y", 0.6983, 0.078, 0.722], ["O", 0.4185, 0.6368, 0.3241], ["Zr", 0.9816, 0.1373, 0.2556], ["O", 0.7197, 0.9833, 0.5727], ["O", 0.8802, 0.8594, 0.4496], ["O", 0.8522, 0.2712, 0.7736], ["Y", 0.0425, 0.8864, 0.2854], ["O", 0.0727, 0.7381, 0.6385], ["O", 0.4782, 0.7135, 0.6046], ["Zr", 0.2923, 0.5372, 0.6106], ["Y", 0.5317, 0.8038, 0.27], ["O", 0.9914, 0.1233, 0.4111], ["O", 0.0833, 0.2675, 0.7881], ["O", 0.874, 0.6336, 0.2704], ["Y", 0.0727, 0.0588, 0.7366], ["O", 0.5271, 0.0432, 0.665], ["O", 0.0796, 0.0851, 0.5909], ["O", 0.3158, 0.8738, 0.7202], ["O", 0.9643, 0.3915, 0.4958], ["O", 0.8907, 0.8169, 0.3502], ["O", 0.9634, 0.1835, 0.528], ["O", 0.8325, 0.604, 0.4229], ["O", 0.9258, 0.9533, 0.2372], ["O", 0.201, 0.2457, 0.4796], ["O", 0.194, 0.0376, 0.6706], ["O", 0.1484, 0.9728, 0.4619], ["O", 0.1591, 0.7597, 0.2817], ["Y", 0.0625, 0.3778, 0.7098], ["O", 0.4291, 0.2411, 0.672], ["Zr", 0.9073, 0.4778, 0.4409], ["O", 0.9767, 0.8211, 0.7232], ["Zr", 0.4216, 0.8297, 0.6614], ["O", 0.1747, 0.2859, 0.2401], ["Zr", 0.0506, 0.3064, 0.3689], ["Y", 0.6454, 0.5304, 0.3046], ["O", 0.8588, 0.4806, 0.8228], ["O", 0.8721, 0.9318, 0.6563], ["O", 0.0583, 0.6762, 0.4758], ["O", 0.9401, 0.4905, 0.6999], ["Zr", 0.7273, 0.5825, 0.566], ["Zr", 0.2556, 0.2233, 0.6298], ["H", 0.8706, 0.6233, 0.2334], ["H", 0.759, 0.7876, 0.2493], ["H", 0.7613, 0.1293, 0.2024], ["H", 0.201, 0.7543, 0.2501], ["H", 0.1692, 0.2996, 0.8057], ["H", 0.996, 0.2858, 0.9168], ["H", 0.8545, 0.5389, 0.8481], ["H", 0.8381, 0.9978, 0.7998]]}, "definitions": "The barrier for holes is the channel's valence edge less the insulator's, and that for electrons is the insulator's conduction edge less the channel's. By our own rule, the glass's valence edge passes over one filled level for every 20 anions, which in oxides usually puts it 0.2 to 0.7 eV under the highest, and with nitrogen can put it further. Its conduction edge passes over up to as many empty levels that are spread over fewer than ten atoms.", "run_times": ["r²SCAN and HSE06 on the channel in our DFT code, 2 runs (3 to 12 atoms): 24 to 45 s each on 16 vCPUs (AMD EPYC, Intel Xeon).", "melt, quench and vibrations of the glass with PET-MAD, 6 runs (99 atoms): 1,968 to 2,516 s each on 4 vCPUs (AMD EPYC).", "r²SCAN relaxation of the glass in our DFT code, 6 runs (99 atoms): 97 to 996 s each on 16 vCPUs (AMD EPYC, Intel Xeon).", "levels of the glass in our DFT code, once with HSE06 and twice with dielectric-dependent PBE0, 6 runs (99 atoms): 216 to 471 s each on 16 vCPUs (AMD EPYC, Intel Xeon).", "melt and quench of the film with PET-MAD, 16 runs (133 atoms): 1,495 to 4,224 s each on 4 vCPUs (AMD EPYC).", "relaxation of the sheet on the film with PET-MAD and D3, 16 runs (169 atoms): 485 to 996 s each on 4 vCPUs (AMD EPYC).", "r²SCAN+rVV10 relaxation of the stack in our DFT code, 16 runs (169 atoms): 69 to 184 s each on 16 vCPUs (AMD EPYC, Intel Xeon)."]}